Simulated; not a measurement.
{"formula": "Ba5AgZn2", "space_group": "I4/mcm", "property": "electric field gradients and quadrupole couplings", "method": {"name": "r²SCAN", "program": "dft", "known_error": "In our tests on 74 crystals, none a known magnet or with a U, 83 quadrupole couplings lay typically 10% from the measured ones, but small ones can be far off, and in four salts with nearly degenerate d orbitals Fe's Mössbauer splittings were mostly 1.6 to 3 times too large."}, "notes": ["The gradients are for atoms at rest. Vzz is the tensor's principal value of largest size. A coupling is the size of eQVzz/h, for the isotope's tabulated quadrupole moment Q (Stone, IAEA, INDC(NDS)-0833, 2021). A site's number counts its element's sites in the structure's order.", "The gradients are those of the magnetic state, whose order, uneven filling of the orbitals or slight distortion can give a site a gradient or an asymmetry that the structure's symmetry forbids. Where it makes a site's atoms differ, the largest is given. An NQR line leaves out the hyperfine field of that order, which would split it."], "caution": "Some of these results are doubtful; see the notes after them.", "values": {"sites": {"Ba1": {"Vzz_1e21_V_per_m2": 8.27, "asymmetry": 0.0, "isotope": "137Ba", "quadrupole_coupling_size_MHz": 47.2, "highest_NQR_line_MHz": 23.6}, "Ba2": {"Vzz_1e21_V_per_m2": -4.49, "asymmetry": 0.74, "isotope": "137Ba", "quadrupole_coupling_size_MHz": 25.6, "highest_NQR_line_MHz": 13.9}, "Ag": {"Vzz_1e21_V_per_m2": -7.85, "asymmetry": 0.0}, "Zn": {"Vzz_1e21_V_per_m2": -3.43, "asymmetry": 0.42, "Vzz_axis": "along c", "isotope": "67Zn", "quadrupole_coupling_size_MHz": 10.1, "highest_NQR_line_MHz": 2.94}}}, "structure": {"cell": {"a": 8.372, "c": 18.606}, "sites": [["Ba", "4c", 0, 0, 0], ["Ba", "16l", 0.1811, 0.6811, 0.1466], ["Ag", "4a", 0, 0, 0.25], ["Zn", "8h", 0.3962, 0.8962, 0]], "relaxed_in": "r²SCAN", "starting_structure": "a calculated one from the Alexandria database"}, "ground_state": {"method": "r²SCAN", "program": "dft", "energy_above_hull_meV_per_atom": 42, "magnetic_order": "ferromagnetic", "kind_of_order_is_decided_in_this_method": false}, "notes_on_the_results": {"notes": ["At Ba1, Ba2 and Ag, a coarser mesh of k-points may change the gradient by up to a quarter, or by 0.04 × 10²¹ V/m² where it is small.", "The remaining notes are on the crystal's structure and ground state.", "The magnetic order is undecided, since a rougher run with opposed spins, which are slight within the atomic spheres, ended near or below parallel spins and wasn't followed up. DFT often gives a metal weak moments that the real one lacks, so this one's may not be real."]}, "run_times": {"this_property": ["r²SCAN single point with electric field gradients, 2 runs (16 atoms, spin-polarised): 72 s (147 k-points) and 2.2 min (288 k-points) on 16 vCPUs (Intel Xeon)."]}}